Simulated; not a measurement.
{"material": "amorphous SiO₂/largely crystalline HfO₂ with an oxide layer of 75% Ca and 25% P", "family": "dipole layers between amorphous silica and largely crystalline hafnia", "design": {"dopant": "P", "codopant": "Ca", "share": 75}, "added_cations_1e14_per_cm2": {"Ca": 5.44, "P": 1.81}, "method": "Learned potentials made this structure. NEP89 quenched the two films, and PET-MAD relaxed them, and then, with every mass set to 25 u, melted the middle of the stack at 5000 K, held it at 3200 K for 4.5 ps, cooled it to 1400 K in 9 ps and then to 100 K, and relaxed it. r²SCAN at 500 eV (PAW, Γ point, dipole correction) then relaxed it for up to 12 steps, towards 0.12 eV/Å. Atoms tagged 0 stayed where the potentials put them, and those tagged 2 moved as one body. The undoped stacks' and crystalline oxides' values were calculated beforehand in the DFT code, with the same PAW files. A threshold shift is the vacuum step of a blank, which is the same stack with a layer of HfO₂, less this stack's. In trials with P alone, no chain of bonds joined the silica to the hafnia in 3 of 16 cells. The shift of such a cell is that of two separate faces with the oxide between them, and not of a bonded gate stack.", "check_against_measurements": "This method missed its check: for six elements, differences between mean shifts were 0.32 V off, where 0.25 was allowed and predicting no change gives 0.44. That supports a large change's direction, and not its size. The other quantities are unchecked. No measured shift was compared for Ca. No measured shift was compared for P.", "limits": "There is no silicon channel, gate metal or fixed charge, and the layer was put at the interface by hand. The potentials have no explicit long-range electrostatics. PET-MAD's energies favour large dipoles more than r²SCAN's do, so it probably exaggerates differences between layers. The slab's free faces can set its gap. The melt's height is fixed by an assumed volume for each oxide, which the added thickness mostly repeats.", "note": "This is one small glass. Its step scatters from glass to glass by 0.6 to 1.2 V, depending on the layer, so only the mean of many is a prediction. A state's shares are as the DFT code divides it among the atoms, and another division would give other shares.", "zero_of_the_shifts": "The blank only adds HfO₂ to HfO₂, which should shift nothing, yet its vacuum step lies 0.26 ± 0.05 V from that of the stack with no layer, for an unknown cause. So the zero of these shifts is unsure by about that much, and those from the blank were mostly more negative than the measured ones.", "threshold_shift_of_all_cells_V": {"mean": -0.69, "standard_error": 0.088, "cells": 128, "mean_from_the_stack_with_no_layer": -0.425}, "r2SCAN": {"vacuum_step_hafnia_less_silica_eV": -1.226, "slab_gap_eV": 3.045, "highest_filled_state_shares": {"Si": 0.0, "O": 0.93, "Hf": 0.0, "Ca": 0.06, "P": 0.0}, "lowest_empty_state_shares": {"Si": 0.0, "O": 0.4, "Hf": 0.6, "Ca": 0.0, "P": 0.0}, "threshold_shift_V": -0.192, "largest_force_left_eV_per_angstrom": 0.083, "dopants": {"Ca": {"effective_coordination_number": 5.13, "oxygen_bond_angstrom": 2.379, "share_of_its_oxygens_on_Si": 0.35, "share_of_its_oxygens_on_Hf": 0.54}, "P": {"effective_coordination_number": 3.84, "oxygen_bond_angstrom": 1.544, "share_of_its_oxygens_on_Si": 0.12, "share_of_its_oxygens_on_Hf": 0.38}}, "Si_O_Si_bridges": 44, "oxygens_on_one_Si": 8, "O_O_bonds": 0}, "structure_from_the_learned_potentials": {"cell_angstrom": [10.5, 10.5, 29.0], "elements": "Si O O Si Si Si Si O O Si Si O Si O O O O O O Si O O Si O O O O Si O Si O Si O O O O O O Si O O O Si O Si O Si Si O Si O Si Si O O Si O O O O O O O Si O Si O O O O O O O O O Hf Hf Hf O O O Hf O Hf O Hf O Hf Hf Hf O O O Hf O O Hf Hf O O Hf Hf O O O Hf O O Hf O O Hf O O O O O Hf Hf O O Hf O O Hf O O Hf Hf O O O O O O O O O O O Hf O O O O Ca Ca O P O O O O O O O Ca O Ca Ca O Ca P", "tags": "0001100000110101011101100110010111110111010011111000110111100100101010101212122222122221221121121121212111221112112121221122122221112112112111221111111111111111111", "positions_angstrom": [[0.76, 0.581, 5.878], [4.452, 4.374, 8.044], [8.65, 3.185, 6.767], [2.228, 3.471, 12.01], [8.323, 6.658, 10.718], [4.683, 7.5, 6.577], [5.706, 1.906, 5.97], [0.191, 9.733, 6.585], [2.17, 0.05, 5.226], [8.631, 1.666, 6.178], [5.807, 5.366, 11.203], [4.996, 6.069, 9.977], [9.533, 9.768, 7.727], [10.312, 1.858, 15.084], [4.379, 6.017, 5.965], [6.174, 3.851, 10.665], [1.183, 1.844, 6.803], [0.715, 9.865, 11.568], [9.586, 4.656, 13.784], [5.567, 2.37, 10.998], [5.341, 3.475, 5.706], [5.183, 9.886, 9.387], [4.549, 3.809, 13.357], [3.704, 10.429, 7.481], [3.813, 7.754, 7.933], [3.366, 10.406, 11.493], [9.348, 5.558, 11.291], [9.352, 4.511, 7.371], [2.787, 3.875, 6.067], [6.25, 2.874, 15.784], [4.206, 8.718, 5.587], [7.064, 10.435, 12.163], [9.876, 9.971, 9.313], [4.99, 5.161, 12.59], [6.755, 1.333, 11.396], [4.633, 1.767, 9.796], [7.197, 1.58, 5.428], [5.892, 9.378, 11.724], [3.198, 4.375, 9.176], [7.018, 6.33, 11.638], [8.646, 0.603, 7.42], [3.225, 3.863, 10.734], [1.56, 3.396, 7.015], [2.054, 3.38, 8.56], [3.789, 7.008, 9.4], [0.923, 4.4, 11.856], [10.345, 5.439, 12.568], [1.882, 0.501, 11.057], [3.675, 8.113, 10.572], [7.62, 7.162, 7.726], [9.89, 1.242, 5.185], [4.726, 0.668, 8.511], [4.533, 9.474, 10.83], [1.669, 1.956, 11.878], [8.622, 8.436, 7.723], [9.763, 9.5, 10.861], [7.532, 6.775, 9.294], [1.601, 0.905, 9.58], [2.925, 3.817, 13.429], [9.582, 4.357, 8.967], [0.354, 4.46, 6.736], [9.223, 7.991, 10.897], [4.675, 0.869, 5.251], [4.265, 4.461, 6.42], [8.615, 10.262, 11.732], [3.661, 10.243, 5.855], [2.606, 5.902, 9.251], [8.454, 5.859, 7.142], [0.319, 6.82, 13.247], [5.608, 1.663, 7.588], [5.258, 6.901, 18.013], [6.298, 7.531, 6.839], [6.286, 3.683, 17.207], [6.52, 1.585, 23.813], [5.022, 8.568, 20.133], [5.082, 1.584, 22.287], [5.657, 1.654, 18.328], [10.337, 5.079, 22.283], [6.194, 10.333, 22.0], [8.964, 5.078, 23.751], [3.668, 6.839, 21.808], [10.332, 1.583, 22.284], [8.239, 5.28, 16.127], [5.079, 8.585, 22.293], [3.666, 10.337, 21.805], [7.667, 10.332, 23.385], [8.926, 3.324, 21.8], [3.908, 6.812, 19.579], [7.67, 6.832, 23.385], [7.67, 3.329, 23.383], [10.099, 8.683, 20.116], [10.258, 9.883, 15.262], [3.708, 8.589, 23.765], [3.432, 3.526, 19.649], [0.646, 4.657, 16.304], [8.92, 6.834, 21.8], [3.504, 10.078, 19.739], [8.779, 10.257, 19.691], [1.268, 8.584, 23.812], [7.596, 8.575, 19.893], [2.417, 6.834, 23.39], [8.684, 3.436, 19.715], [6.203, 3.332, 21.992], [9.85, 1.605, 20.114], [4.854, 8.995, 14.328], [0.586, 1.582, 18.336], [0.953, 3.331, 21.992], [6.525, 5.08, 23.813], [6.309, 8.757, 18.323], [1.832, 0.392, 14.211], [5.688, 1.42, 16.214], [2.419, 3.331, 23.386], [1.5, 3.202, 19.171], [4.021, 2.771, 18.011], [0.946, 6.833, 21.999], [4.657, 10.22, 18.088], [0.944, 10.335, 21.999], [8.995, 7.001, 19.548], [2.415, 10.335, 23.389], [8.96, 8.584, 23.755], [7.833, 7.43, 17.737], [9.52, 3.778, 15.548], [3.71, 1.584, 23.761], [3.675, 3.33, 21.804], [6.855, 5.622, 17.534], [6.195, 6.834, 22.001], [1.273, 5.081, 23.812], [10.331, 8.584, 22.285], [5.086, 5.081, 22.288], [10.413, 6.796, 18.122], [7.706, 5.244, 19.255], [10.097, 5.107, 20.107], [8.916, 10.334, 21.798], [2.602, 8.304, 19.312], [7.22, 0.097, 18.351], [6.52, 8.583, 23.815], [1.837, 0.407, 19.23], [9.789, 0.035, 17.976], [1.268, 1.587, 23.814], [4.569, 1.53, 20.154], [0.749, 4.973, 18.231], [2.622, 5.422, 18.845], [3.714, 5.082, 23.757], [8.96, 1.578, 23.758], [5.284, 3.694, 14.769], [8.239, 0.442, 16.059], [1.754, 8.54, 13.885], [7.19, 7.799, 14.211], [6.328, 8.97, 14.61], [7.772, 2.627, 15.312], [4.823, 2.496, 12.44], [1.466, 0.851, 16.592], [7.013, 10.291, 13.83], [9.669, 3.238, 17.917], [7.116, 2.375, 19.503], [6.592, 9.286, 16.114], [1.03, 8.801, 17.715], [4.784, 5.014, 20.188], [9.132, 7.0, 14.971], [0.088, 2.712, 9.886], [2.279, 8.615, 15.952], [3.681, 10.304, 15.877], [0.723, 0.599, 15.219]]}, "structure_after_r2SCAN": {"cell_angstrom": [10.5, 10.5, 29.0], "elements": "Si O O Si Si Si Si O O Si Si O Si O O O O O O Si O O Si O O O O Si O Si O Si O O O O O O Si O O O Si O Si O Si Si O Si O Si Si O O Si O O O O O O O Si O Si O O O O O O O O O Hf Hf Hf O O O Hf O Hf O Hf O Hf Hf Hf O O O Hf O O Hf Hf O O Hf Hf O O O Hf O O Hf O O Hf O O O O O Hf Hf O O Hf O O Hf O O Hf Hf O O O O O O O O O O O Hf O O O O Ca Ca O P O O O O O O O Ca O Ca Ca O Ca P", "tags": "0001100000110101011101100110010111110111010011111000110111100100101010101212122222122221221121121121212111221112112121221122122221112112112111221111111111111111111", "positions_angstrom": [[0.76, 0.581, 5.878], [4.452, 4.374, 8.044], [8.65, 3.185, 6.767], [2.27, 3.47, 11.994], [8.354, 6.655, 10.701], [4.683, 7.5, 6.577], [5.706, 1.906, 5.97], [0.191, 9.733, 6.585], [2.17, 0.05, 5.226], [8.631, 1.666, 6.178], [5.836, 5.386, 11.172], [5.025, 6.095, 9.949], [9.533, 9.768, 7.727], [10.168, 1.562, 15.032], [4.379, 6.017, 5.965], [6.186, 3.856, 10.66], [1.183, 1.844, 6.803], [0.742, 9.835, 11.537], [9.548, 4.196, 13.46], [5.559, 2.382, 11.002], [5.341, 3.475, 5.706], [5.166, 9.866, 9.345], [4.565, 3.898, 13.347], [3.704, 10.429, 7.481], [3.813, 7.754, 7.933], [3.4, 10.403, 11.462], [9.371, 5.531, 11.216], [9.352, 4.511, 7.371], [2.787, 3.875, 6.067], [6.19, 2.741, 15.591], [4.206, 8.718, 5.587], [7.049, 10.368, 12.05], [9.919, 9.951, 9.291], [4.982, 5.232, 12.545], [6.71, 1.297, 11.376], [4.634, 1.764, 9.798], [7.197, 1.58, 5.428], [5.944, 9.274, 11.56], [3.204, 4.359, 9.172], [7.055, 6.325, 11.624], [8.646, 0.603, 7.42], [3.278, 3.836, 10.722], [1.56, 3.396, 7.015], [2.054, 3.38, 8.56], [3.784, 6.995, 9.389], [0.981, 4.4, 11.742], [10.293, 5.278, 12.516], [1.895, 0.509, 11.094], [3.624, 8.097, 10.558], [7.62, 7.162, 7.726], [9.89, 1.242, 5.185], [4.726, 0.668, 8.511], [4.522, 9.436, 10.785], [1.746, 1.94, 11.968], [8.622, 8.436, 7.723], [9.795, 9.49, 10.834], [7.547, 6.788, 9.292], [1.585, 0.979, 9.64], [2.943, 3.888, 13.411], [9.582, 4.357, 8.967], [0.354, 4.46, 6.736], [9.271, 7.976, 10.897], [4.675, 0.869, 5.251], [4.265, 4.461, 6.42], [8.619, 10.258, 11.668], [3.661, 10.243, 5.855], [2.611, 5.882, 9.257], [8.454, 5.859, 7.142], [0.198, 6.58, 13.36], [5.608, 1.663, 7.588], [5.043, 6.776, 17.67], [6.298, 7.531, 6.839], [6.463, 3.366, 17.105], [6.296, 1.554, 23.454], [4.813, 8.51, 19.77], [4.858, 1.553, 21.928], [5.517, 1.544, 18.066], [10.114, 5.048, 21.924], [5.97, 10.302, 21.641], [8.741, 5.047, 23.392], [3.444, 6.808, 21.448], [10.108, 1.552, 21.925], [8.059, 5.093, 15.816], [4.856, 8.554, 21.934], [3.442, 10.306, 21.445], [7.444, 10.301, 23.026], [8.703, 3.293, 21.44], [3.681, 6.761, 19.232], [7.446, 6.801, 23.026], [7.447, 3.298, 23.024], [9.853, 8.645, 19.764], [10.127, 9.575, 15.153], [3.485, 8.558, 23.406], [3.255, 3.492, 19.288], [0.427, 4.602, 15.972], [8.696, 6.803, 21.441], [3.268, 10.028, 19.416], [8.44, 10.341, 19.336], [1.044, 8.553, 23.453], [7.38, 8.544, 19.487], [2.194, 6.803, 23.03], [8.432, 3.346, 19.36], [5.979, 3.301, 21.632], [9.736, 1.598, 19.786], [4.733, 8.687, 13.888], [0.387, 1.511, 18.009], [0.73, 3.3, 21.633], [6.302, 5.049, 23.454], [6.05, 8.642, 17.965], [1.656, 0.102, 14.024], [5.447, 1.359, 15.914], [2.195, 3.301, 23.027], [1.368, 3.148, 18.692], [4.041, 2.886, 17.688], [0.723, 6.803, 21.64], [4.438, 10.201, 17.789], [0.721, 10.304, 21.639], [8.787, 6.996, 19.194], [2.191, 10.304, 23.03], [8.737, 8.553, 23.396], [7.599, 7.289, 17.354], [9.351, 3.58, 15.29], [3.486, 1.553, 23.402], [3.452, 3.299, 21.444], [6.642, 5.482, 17.185], [5.971, 6.804, 21.642], [1.05, 5.05, 23.453], [10.108, 8.554, 21.926], [4.862, 5.05, 21.929], [10.153, 6.759, 17.684], [7.47, 5.147, 18.929], [9.886, 5.052, 19.732], [8.693, 10.304, 21.439], [2.372, 8.27, 19.047], [6.991, -0.036, 17.86], [6.297, 8.552, 23.456], [1.628, 0.418, 19.004], [9.545, 0.004, 17.686], [1.044, 1.556, 23.454], [4.368, 1.518, 19.803], [0.532, 4.92, 17.898], [2.382, 5.405, 18.525], [3.49, 5.052, 23.398], [8.736, 1.548, 23.399], [5.304, 3.849, 14.778], [8.067, 0.231, 15.755], [1.834, 8.183, 13.743], [7.174, 7.658, 14.163], [6.163, 8.75, 14.351], [7.635, 2.398, 14.98], [4.871, 2.555, 12.478], [1.381, 0.534, 16.416], [6.894, 10.122, 13.691], [9.47, 3.165, 17.605], [7.132, 1.87, 19.381], [6.143, 9.153, 15.847], [0.858, 8.755, 17.457], [4.577, 4.99, 19.844], [9.164, 6.993, 15.222], [0.103, 2.772, 9.947], [2.259, 8.408, 15.794], [3.629, 10.117, 15.572], [0.59, 0.297, 15.074]]}, "run_times": ["melt and quench of 2 cells with the learned potential PET-MAD, 64 runs (163 atoms): 2,156 to 5,299 s each on 4 vCPUs (AMD EPYC, Intel Xeon).", "r²SCAN relaxation, 128 runs (163 atoms): 114 to 1,486 s each on 16 vCPUs (AMD EPYC, Intel Xeon).", "HSE06 single point, 4 runs (163 atoms): 415 to 686 s each on 16 vCPUs (AMD EPYC, Intel Xeon)."]}